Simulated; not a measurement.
{"formula": "TaSb3O8", "space_group": "P1", "property": "relaxed structure and formation energy", "method": {"name": "r²SCAN", "program": "our DFT code", "known_error": "On oxides and halides in our tests, it missed measured formation enthalpies by 0.07 eV per atom and volumes by 1% on average. Its competing phases and elements may have used any of our builds. Put on one zero, their energies agreed within 0.13 meV per atom in nine of ten, but about one magnetic run in fifty ended in another state."}, "notes": ["A learned potential took the relaxation's first steps, and DFT finished it. No distortion of lower symmetry was looked for, except any that an order of spins or orbitals brings, so the crystal may be unstable against one.", "The values with spin–orbit coupling rest on a further run, with no atom moved. All the others leave it out. In our tests on six compounds, our DFT code and VASP differed by 0.01 eV per atom on average in the coupling's effect on the formation energy.", "The hull is built from a list of measured and predicted phases of these elements, in the same method. Most of those were relaxed by a learned potential and then loosely by DFT, which in a few left the potential's cell as it was.", "In our tests the cohesive energies of 22 transition metals missed by 0.4 eV per atom on average, and a compound carries its elements' errors in proportion.", "A label such as Ta1 counts that element's sites, in the structure's order.", "The formation energy is relative to bcc Ta, rhombohedral Sb and O₂ molecules.", "The relaxed crystal is itself among the listed phases, one from the Materials Project.", "The gap in r²SCAN is typically 20 to 30% too narrow, by our tests."], "caution": "Some of these results are doubtful; see the notes after them.", "structure": {"cell": {"a": 4.895, "b": 5.504, "c": 23.723, "alpha": 89.99, "beta": 90, "gamma": 90.07}, "sites": [["Ta", "1a", 0, 0, 0], ["Ta", "1a", -0.0015, 0.2592, 0.75], ["Ta", "1a", 0.0022, 0.2639, 0.2501], ["Ta", "1a", 0.508, 0.7591, 0.7502], ["Sb", "1a", 0.0024, 0.0033, 0.5001], ["Sb", "1a", 0.0441, 0.608, 0.3758], ["Sb", "1a", 0.0504, 0.6097, 0.8756], ["Sb", "1a", 0.4554, 0.1095, 0.8755], ["Sb", "1a", 0.4578, 0.1121, 0.3759], ["Sb", "1a", 0.4975, 0.5001, 0.0014], ["Sb", "1a", 0.5018, 0.5033, 0.5003], ["Sb", "1a", 0.5045, 0.7639, 0.2517], ["Sb", "1a", 0.5463, 0.1541, 0.6253], ["Sb", "1a", 0.5462, 0.1522, 0.1258], ["Sb", "1a", 0.9552, 0.6551, 0.1261], ["Sb", "1a", 0.9588, 0.6551, 0.6251], ["O", "1a", 0.1612, 0.9543, 0.4236], ["O", "1a", 0.164, 0.9526, 0.9242], ["O", "1a", 0.1703, 0.2863, 0.8295], ["O", "1a", 0.1684, 0.2859, 0.3299], ["O", "1a", 0.2055, 0.7149, 0.5292], ["O", "1a", 0.2113, 0.7143, 0.029], ["O", "1a", 0.2185, 0.9922, 0.2271], ["O", "1a", 0.2251, 0.0032, 0.7259], ["O", "1a", 0.2808, 0.5032, 0.7259], ["O", "1a", 0.2851, 0.4937, 0.2255], ["O", "1a", 0.2934, 0.213, 0.0278], ["O", "1a", 0.2984, 0.2148, 0.5292], ["O", "1a", 0.3348, 0.7864, 0.8291], ["O", "1a", 0.3351, 0.7849, 0.3304], ["O", "1a", 0.3422, 0.4539, 0.4239], ["O", "1a", 0.3414, 0.4514, 0.9237], ["O", "1a", 0.6631, 0.8127, 0.1742], ["O", "1a", 0.6636, 0.4827, 0.5795], ["O", "1a", 0.6652, 0.4799, 0.0802], ["O", "1a", 0.6706, 0.8157, 0.6737], ["O", "1a", 0.7099, 0.05, 0.2781], ["O", "1a", 0.7092, 0.7834, 0.4735], ["O", "1a", 0.7105, 0.0591, 0.778], ["O", "1a", 0.7157, 0.7715, 0.9755], ["O", "1a", 0.7848, 0.2726, 0.9772], ["O", "1a", 0.7946, 0.2834, 0.4736], ["O", "1a", 0.7895, 0.5488, 0.2793], ["O", "1a", 0.7954, 0.5588, 0.7779], ["O", "1a", 0.8358, 0.9791, 0.0801], ["O", "1a", 0.8348, 0.3153, 0.6738], ["O", "1a", 0.8408, 0.9826, 0.5794], ["O", "1a", 0.837, 0.3114, 0.1743]], "relaxed_in": "r²SCAN", "before_relaxation": {"source": "a calculated one from the Materials Project", "space_group": "P1", "cell": {"a": 4.961, "b": 5.579, "c": 23.913, "alpha": 90.04, "beta": 90, "gamma": 90.03}, "sites": [["Ta", "1a", 0, 0, 0], ["Ta", "1a", 0.0001, 0.2642, 0.7502], ["Ta", "1a", 0.0052, 0.2691, 0.2501], ["Ta", "1a", 0.5056, 0.7639, 0.7501], ["Sb", "1a", 0.002, 0.0007, 0.4999], ["Sb", "1a", 0.0456, 0.6163, 0.3757], ["Sb", "1a", 0.0508, 0.6168, 0.8756], ["Sb", "1a", 0.4543, 0.1145, 0.8753], ["Sb", "1a", 0.4591, 0.1185, 0.3755], ["Sb", "1a", 0.4998, 0.5004, 0.0007], ["Sb", "1a", 0.503, 0.5007, 0.5], ["Sb", "1a", 0.5048, 0.7688, 0.2509], ["Sb", "1a", 0.5475, 0.1492, 0.6253], ["Sb", "1a", 0.5492, 0.1516, 0.1255], ["Sb", "1a", 0.9565, 0.6515, 0.1258], ["Sb", "1a", 0.958, 0.6495, 0.6252], ["O", "1a", 0.1596, 0.9555, 0.4226], ["O", "1a", 0.1607, 0.9545, 0.9234], ["O", "1a", 0.1677, 0.2894, 0.8291], ["O", "1a", 0.1681, 0.2908, 0.3291], ["O", "1a", 0.2073, 0.7126, 0.5295], ["O", "1a", 0.213, 0.7156, 0.0284], ["O", "1a", 0.2189, 0.9972, 0.2257], ["O", "1a", 0.2229, 0.0029, 0.7254], ["O", "1a", 0.2829, 0.5026, 0.7254], ["O", "1a", 0.2869, 0.4972, 0.224], ["O", "1a", 0.2932, 0.2135, 0.0272], ["O", "1a", 0.2981, 0.2121, 0.5295], ["O", "1a", 0.3373, 0.7895, 0.8286], ["O", "1a", 0.3395, 0.7907, 0.33], ["O", "1a", 0.3438, 0.4551, 0.4232], ["O", "1a", 0.3456, 0.454, 0.9226], ["O", "1a", 0.6613, 0.8142, 0.173], ["O", "1a", 0.664, 0.4767, 0.5791], ["O", "1a", 0.6644, 0.4786, 0.0797], ["O", "1a", 0.6651, 0.813, 0.6728], ["O", "1a", 0.7115, 0.056, 0.2775], ["O", "1a", 0.7128, 0.7785, 0.4713], ["O", "1a", 0.7141, 0.0581, 0.777], ["O", "1a", 0.7177, 0.772, 0.974], ["O", "1a", 0.7859, 0.2715, 0.9757], ["O", "1a", 0.7923, 0.2787, 0.4715], ["O", "1a", 0.7917, 0.5534, 0.2785], ["O", "1a", 0.7915, 0.5581, 0.777], ["O", "1a", 0.8381, 0.9784, 0.0792], ["O", "1a", 0.8402, 0.313, 0.6729], ["O", "1a", 0.8414, 0.9767, 0.579], ["O", "1a", 0.8444, 0.3132, 0.1732]]}}, "values": {"formation_energy_eV_per_atom": -1.959, "energy_above_hull_meV_per_atom": 1, "cohesive_energy_eV_per_atom": 5.15, "band_gap_eV": 2.6, "gap_is_direct": true, "least_direct_gap_eV": 2.6, "density_g_per_cm3": 7.01, "volume_Å3_per_atom": 13.32, "magnetic_order": "none", "formation_energy_with_spin_orbit_eV_per_atom": -1.948, "band_gap_with_spin_orbit_eV": 2.59, "least_direct_gap_with_spin_orbit_eV": 2.59, "dimensions_of_bonding": 3, "is_polar": true, "nearest_neighbours_Å": {"Ta–O": 1.88, "Sb–O": 1.94}, "neighbours": {"Ta1, Ta2, Ta3 and Ta4": "6 O at 1.88 to 2.07 Å [TaO₆ octahedron, angles 81 to 96°]", "Sb1, Sb6, Sb7 and Sb8": "6 O at 1.94 to 2.05 Å [SbO₆ octahedron, angles 80 to 98°]", "Sb2, Sb3, Sb4, Sb5, Sb9, Sb10, Sb11 and Sb12": "5 O (4 at 2.02 to 2.29 and 1 at 2.60 to 2.66 Å) [1 more O at 2.98 to 3.04 Å]", "O1 and O16": "3 Sb (2 at 1.99 to 2.03 and 1 at 2.27 to 2.29 Å, the nearest two 137° apart)", "O2, O20, O30 and O32": "1 Ta at 1.99 to 2.01 Å and 2 Sb (1 at 2.03 and 1 at 2.27 to 2.29 Å)", "O3, O4, O13 and O29": "2 Sb at 2.02 to 2.17 Å and 1 Ta at 2.06 to 2.07 Å", "O5 and O12": "3 Sb (2 at 1.98 to 2.00 and 1 at 2.60 Å, the nearest two 135° apart)", "O6 and O27": "2 Sb (1 at 1.95 and 1 at 2.62 to 2.64 Å) and 1 Ta at 2.01 Å", "O7, O10, O24 and O25": "1 Ta at 1.91 to 1.96 Å and 1 Sb at 1.94 to 1.97 Å (Ta–O–Sb 142 to 144°)", "O8 and O9": "2 Ta at 1.88 to 2.01 Å (145° apart)", "O11 and O21": "1 Ta at 1.97 Å and 2 Sb (1 at 1.97 and 1 at 2.65 to 2.66 Å)", "O14, O15, O17, O18, O19 and O31": "3 Sb at 1.99 to 2.27 Å", "O22 and O26": "2 Sb at 1.95 to 1.98 Å (139° apart)", "O23 and O28": "2 Ta at 1.91 to 2.04 Å (136° apart) and 1 Sb at 2.64 to 2.65 Å"}, "shortest_distances_of_other_pairs_Å": {"Sb–Sb": 3.39, "Ta–Sb": 3.54, "Ta–Ta": 3.65}, "lowest_mixture_of_other_formulas": [{"formula": "SbO2", "space_group": "C2/c", "share_of_atoms": 0.5, "formation_energy_eV_per_atom": -1.499, "structure_is_from": "the Materials Project"}, {"formula": "TaSbO4", "space_group": "Pnna", "share_of_atoms": 0.5, "formation_energy_eV_per_atom": -2.422, "structure_is_from": "the Materials Project"}], "energy_above_that_mixture_meV_per_atom": 1}, "notes_on_the_results": {"notes": ["Through their 6 O, Ta1 and Ta3 each share an edge with 1 Sb, and corners with 8 Sb. Through their 6 O, Ta2 and Ta4 each share an edge with 1 Sb, and corners with 4 Ta (Ta–O–Ta 136 to 145°) and 4 Sb. Through its 5 to 6 O, each Sb shares edges with 0 to 1 Ta and 1 to 3 Sb, and corners with 0 to 4 Ta and 1 to 8 Sb (Sb–O–Sb 118 to 139°).", "Another structure of this formula, one from the Materials Project in space group Pc, lies 2 meV per atom below the crystal, which counts as a tie, and has nearly the same volume.", "No moments survive from a start with parallel spins.", "The band gap is direct, at the zone-boundary point k = (0, 0, 0.5). The conduction bands are as low at Γ, to within 0.01 eV. Here k is in the reciprocal axes of the conventional cell."]}, "run_times": {"relaxation_and_ground_state": ["The learned potential PET-MAD, first guess at the structure, which DFT may not use (48 atoms): 21 s on 4 vCPUs (Intel Xeon).", "Our DFT code, r²SCAN single point, 3 runs (48 atoms): from 14 s (12 k-points) to 68 s (18 k-points, spin-polarised) on 16 vCPUs (Intel Xeon), summing to 2.2 min.", "Our DFT code, r²SCAN relaxation (48 atoms, 18 k-points, 9 steps): 39 s on 16 vCPUs (Intel Xeon).", "Our DFT code, r²SCAN single point with band energies, 2 runs (48 atoms, 18 k-points): 24 s (bands at 29 k-points) and 75 s (bands at 66 k-points) on 16 vCPUs.", "Our DFT code, r²SCAN+SOC single point with band energies (48 atoms, 12 k-points, bands at 14 k-points): 2.0 min on 16 vCPUs (Intel Xeon).", "Together these used 1.8 vCPU-hours."]}}